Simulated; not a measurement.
{"formula": "HgZnSe2", "space_group": "I-42d", "property": "point defect", "of": {"defect": "Zn on Hg's site"}, "method": {"name": "DD-RSH-CAM supercell at one k-point, with the atoms held where r²SCAN+rVV10 left them after a search in PBEsol, and corrected for its size", "program": "VASP 6.6.1, with our DFT code for the band gap and the permittivities, and pydefect 0.10.1 for the correction"}, "notes": ["An electron that might trap itself beside it wasn't sought. Only the nearest neighbours are listed, so longer bonds may be left out."], "caution": "Some of these results are doubtful; see the notes after them.", "structure": {"cell": {"a": 5.914, "c": 11.631}, "sites": [["Hg", "4a", 0, 0, 0], ["Zn", "4b", 0, 0, 0.5], ["Se", "8d", 0.2815, 0.25, 0.125]], "relaxed_in": "r²SCAN+rVV10", "starting_structure": "a calculated one from the Alexandria database"}, "values": {"host_band_gap_eV": 1.36, "stable_charges": [0], "transition_levels": []}, "ground_state": {"method": "r²SCAN+rVV10", "program": "our DFT code", "energy_above_hull_meV_per_atom": 17, "magnetic_order": "none"}, "notes_on_the_results": {"notes": ["Those differ slightly, which adds to the error of any difference between the runs, and can by itself fail a check.", "Charges from +2 to −2 were calculated, in a supercell of 48 atoms whose images lie 11.0 Å apart. There, at one mean-value k-point, away from Γ, VASP relaxed 17 defect structures with PBEsol, and then, with r²SCAN+rVV10, the best at each charge that the defect held. A relaxation stops, often at its first step in the second functional, once it is predicted to gain under 4 meV more in the first or 8 meV in the second, and that gain is counted. One that runs out of steps may have up to 50 meV left. The size correction (after Kumagai and Oba) uses a static permittivity of 14.5 to 17.3 by axis, from our DFT code's perturbation theory with r²SCAN. That functional gives this crystal a direct gap of only 0.48 eV, so the permittivity is a rough one, from a coarse k-mesh that avoids the points of high symmetry.", "VASP then ran DD-RSH-CAM on one of the defect's structures and on the perfect cell, with the atoms held. Those are the states that were stable in r²SCAN or might become so, and the hybrid hasn't tested any other charge. The valence-band top is the perfect cell's highest level, moved by r²SCAN's step from its k-point to the true top, and the gap of 1.4 eV is DD-RSH-CAM's by our DFT code. These values leave out spin–orbit coupling, which narrows the ground state's gap by 0.08 eV. DD-RSH-CAM's share of exact exchange falls from 100% at short range to 11% at long range, which is the inverse of the crystal's electronic permittivity, and is half way between at 0.4 Å.", "The defect is neutral at every Fermi level, with no level found in the gap. No positive state was found to be stable in the gap. No negative state was found to be stable in the gap.", "Counting from the valence-band top, the study from r²SCAN+rVV10's energies, in HSE06's gap of 1.0 eV, has no level in the gap.", "At a charge of 0, it has 4 Se at 2.49 Å, where Hg had 4 Se at 2.66 Å.", "The remaining notes are on the crystal's structure and ground state.", "Only estimates put some other structures of this formula higher, so one may still be lower. They rest partly on a stored DFT result in our DFT code's r²SCAN, shifted by a fit to the scale of our DFT code's r²SCAN+rVV10, and partly on a structure that a learned potential relaxed, and DFT didn't.", "In r²SCAN+rVV10, a gap as narrow as this crystal's is often half the real one, or less."], "on_the_method": {"known_error": "This sort of defect wasn't checked systematically, but donors' levels deeper than 0.1 eV were 0.4 eV from measured ones on average, and anion vacancies' 0.2 eV."}}, "run_times": {"this_property": ["Our DFT code, r²SCAN DFPT permittivity and Born charges with their ground state (8 atoms, 200 k-points, further k-points of its own for the field's response): 44 s on 16 vCPUs (AMD EPYC).", "Our DFT code, RPA@r²SCAN dielectric matrix at one q-point with its ground state (8 atoms, 4 k-points, 848 empty bands, 150 eV screening cutoff): 35 s on 16 vCPUs (Intel Xeon).", "Our DFT code, DD-RSH-CAM single point (8 atoms, 75 k-points): 1.7 min on 16 vCPUs (Intel Xeon).", "Our DFT code, r²SCAN single point, 2 runs (8 atoms): 8 s (75 k-points) and 15 s (200 k-points) on 4 vCPUs (AMD EPYC).", "Our DFT code, r²SCAN single point with band energies, 2 runs (8 atoms, 147 k-points): 8 s (bands at 3 k-points) and 23 s (bands at 70 k-points) on 4 vCPUs (AMD EPYC).", "Our DFT code, HSE06 single point (8 atoms, 75 k-points): 44 s on 16 vCPUs (Intel Xeon).", "Our DFT code, r²SCAN single point with band energies (8 atoms, 5×5×5 k-mesh, bands at 4 k-points): 14 s on 4 vCPUs (Intel Xeon).", "Our DFT code, r²SCAN DFPT permittivity and Born charges with their ground state (8 atoms, 75 k-points): 23 min on 4 vCPUs (Intel Xeon).", "Our DFT code, r²SCAN DFPT Γ-point phonons with their ground state (8 atoms, 75 k-points): 12 min on 16 vCPUs (Intel Xeon).", "pydefect, finite-size charge corrections, 14 runs: 2 to 3 s each on 4 vCPUs, summing to 29 s.", "Its runs, timed or not, include those on the perfect crystal, and the semilocal search for the defect's structures."]}}